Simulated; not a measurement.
{"formula": "Na3USn2Te6", "space_group": "C2/m", "property": "altermagnetism and spin splitting", "method": {"name": "r²SCAN+rVV10", "program": "dft", "known_error": "Its classing of a given order agreed with a second analysis for all 137 antiferromagnets in our tests, so it is as sure as the calculated order and structure."}, "notes": ["These values belong to the calculated collinear order, which may well not be the real one, and another order would have others.", "The values leave out spin–orbit coupling.", "The remaining notes are on the crystal's structure and ground state.", "A partly filled 5f shell has several states in r²SCAN, and a calculation can end in one that is up to 0.1 eV per atom above the lowest, with another gap and another ranking of the magnetic orders.", "The moments on uranium are the spins alone, without the orbital moment, which opposes the spin and is usually as large or larger. The real moments on uranium, and their order, may be quite different, or they may vanish.", "r²SCAN+rVV10 can choose the wrong magnetic order, or give one to a crystal that really has none."], "caution": "The crystal's structure or ground state is in some doubt; see the notes after the results.", "values": {"is_altermagnet": false, "largest_spin_moment_within_a_sphere_μB": 1.81}, "structure": {"cell": {"a": 7.804, "b": 13.53, "c": 7.691, "beta": 109.81}, "sites": [["Na", "2a", 0, 0, 0], ["Na", "4g", 0, 0.3264, 0], ["U", "2d", 0, 0.5, 0.5], ["Sn", "4h", 0, 0.1652, 0.5], ["Te", "4i", 0.2597, 0, 0.734], ["Te", "8j", 0.2372, 0.3403, 0.7337]], "relaxed_in": "r²SCAN+rVV10", "starting_structure": "a calculated one from the Alexandria database"}, "ground_state": {"method": "r²SCAN+rVV10", "program": "dft", "energy_above_hull_meV_per_atom": 9, "magnetic_order": "antiferromagnetic"}, "notes_on_the_results": {"notes": ["In the calculated order, spins are opposed in all of the U–U pairs at 7.69 Å and in 2/3 at 7.81 Å. The real crystal's pattern can be another.", "It isn't an altermagnet, since a translation takes one spin's atoms to the other's, which makes the two spins' bands the same at every k-point. None of the orders that were searched is one.", "The remaining notes are on the crystal's structure and ground state.", "The ground state's band edges weren't searched for again with spin–orbit coupling, so its gap with that may be too wide.", "In r²SCAN+rVV10, a gap as narrow as this crystal's is often half the real one, or less."]}}